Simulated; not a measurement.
{"formula": "MgHg", "space_group": "Pm-3m", "property": "optical response and colour of a metal", "method": {"name": "r²SCAN", "program": "dft", "known_error": "In our tests on 21 metals, its reflectance near 633 nm missed the measured one by 4 percentage points in the median, but by 19 to 28 in copper, TiN and AuAl₂, and in an earlier test by 38 in VN."}, "notes": ["The spectrum is that of independent particles, without local fields or spin–orbit coupling. The free electrons' damping isn't calculated, but taken as 0.1 eV. The transitions between bands are smeared by 0.1 eV, and their lifetimes, which would smooth peaks and dips, are left out.", "A reflectance is a flat surface's at normal incidence, and the colour is that of its mirror reflection in daylight. They and ε are means over polarisations. The film is free-standing and has that mean ε, and the sunlight is AM1.5G. The sphere is far smaller than the wavelength, and a value for a range is a mean over photon energy. The dip is the lowest clear local minimum from 390 to 750 nm, and its place is only rough.", "The lowest plasmon is taken as the first energy at which ε₁ rises through zero with an ε₂ under 2, or under 5 if that zero is sharp. The strongest peak of energy loss can lie far higher. Over 8 eV ε₁ often grazes zero, so the plasmon can be many eV wide, and another zero could have counted. Its energy hasn't been tested against measurement."], "structure": {"cell": {"a": 3.451}, "sites": [["Mg", "1a", 0, 0, 0], ["Hg", "1b", 0.5, 0.5, 0.5]], "relaxed_in": "r²SCAN", "starting_structure": "a measured one from the Crystallography Open Database"}, "values": {"unscreened_plasma_energy_of_free_electrons_eV": 9.79, "lowest_plasmon_eV": 9.12, "interband_onset_eV": null, "reflectance_percent": {"450 nm": 72, "550 nm": 93, "633 nm": 92, "650 nm": 92}, "permittivity_at_633_nm": {"ε1": -27, "ε2": 6.3}, "dip_in_reflectance": {"wavelength_nm": 430, "reflectance_percent": 59}, "interband_ε2": {"0.5 eV": 138, "0.75 eV": 27, "1 eV": 10, "1.25 eV": 5.1, "1.5 eV": 4.5, "2 eV": 4.5, "3 eV": 8.1, "5 eV": 1.6}, "plasmonic_quality_−ε1/ε2_at_633_nm": 4.3, "colour_CIELAB": {"L*": 97, "a*": -6, "b*": 12, "C*": 14}, "sunlight_absorbed_by_an_opaque_piece_percent": 9, "daylight_through_a_10_nm_film_percent": 35, "absorption_of_a_small_sphere_in_water_um2_per_um3": {"400 to 700 nm": 15, "700 to 1350 nm": 0.59}, "mean_interband_ε2_from_800_to_2500_nm": 24}, "ground_state": {"method": "r²SCAN", "program": "dft", "energy_above_hull_meV_per_atom": 0, "magnetic_order": "none"}, "notes_on_the_results": {"notes": ["With the transitions between bands, the lowest plasmon lies at 9.12 eV, where the mean ε₁ rises through zero and ε₂, with the free electrons' part, is 1.0.", "Up to 8 eV, the mean ε₂ of the transitions between bands has local peaks of 169 at 0.4 eV, 6.4 at 1.8 eV and 8.4 at 3.2 eV. It is already over 1 at 0.3 eV, the lowest energy that is looked at, so no onset is given. A clear window, in which it stays under 1 just above the plasmon, is looked for only where the plasmon lies under 5 eV.", "Between 0.5 and 5 eV, a small sphere of it in water absorbs with its most prominent peak at 2.80 eV, where its cross-section for each volume is 50 μm² per μm³ and ε is −5.9 + 4.9i. By 5 eV that cross-section has risen further, to 239. The sphere's plasmon needs ε₁ near −3.5 and a small ε₂."]}, "run_times": {"this_property": ["r²SCAN single point with independent-particle optics (2 atoms, 1,458 k-points, 13 empty bands): 17 s on 4 vCPUs (AMD EPYC)."]}}